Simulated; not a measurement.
{"material": "amorphous SiO₂/largely crystalline HfO₂ with an oxide layer of Li", "family": "dipole layers between amorphous silica and largely crystalline hafnia", "design": {"dopant": "Li", "codopant": null, "share": 50}, "added_cations_1e14_per_cm2": {"Li": 7.26}, "method": "Learned potentials made this structure. NEP89 quenched the two films, and PET-MAD relaxed them, and then, with every mass set to 25 u, melted the middle of the stack at 5000 K, held it at 3200 K for 4.5 ps, cooled it to 1400 K in 9 ps and then to 100 K, and relaxed it. r²SCAN at 500 eV (PAW, Γ point, dipole correction) then relaxed it for up to 12 steps, towards 0.12 eV/Å. Atoms tagged 0 stayed where the potentials put them, and those tagged 2 moved as one body. The undoped stacks' and crystalline oxides' values were calculated beforehand in the DFT code, with the same PAW files. A threshold shift is the vacuum step of a blank, which is the same stack with a layer of HfO₂, less this stack's.", "check_against_measurements": "This method missed its check: for six elements, differences between mean shifts were 0.32 V off, where 0.25 was allowed and predicting no change gives 0.44. That supports a large change's direction, and not its size. The other quantities are unchecked. No measured shift was compared for Li.", "limits": "There is no silicon channel, gate metal or fixed charge, and the layer was put at the interface by hand. The potentials have no explicit long-range electrostatics. PET-MAD's energies favour large dipoles more than r²SCAN's do, so it probably exaggerates differences between layers. The slab's free faces can set its gap. The melt's height is fixed by an assumed volume for each oxide, which the added thickness mostly repeats.", "note": "This is one small glass. Its step scatters from glass to glass by 0.6 to 1.2 V, depending on the layer, so only the mean of many is a prediction. A state's shares are as the DFT code divides it among the atoms, and another division would give other shares.", "zero_of_the_shifts": "The blank only adds HfO₂ to HfO₂, which should shift nothing, yet its vacuum step lies 0.26 ± 0.05 V from that of the stack with no layer, for an unknown cause. So the zero of these shifts is unsure by about that much, and those from the blank were mostly more negative than the measured ones.", "threshold_shift_of_all_cells_V": {"mean": -0.852, "standard_error": 0.079, "cells": 126, "mean_from_the_stack_with_no_layer": -0.586}, "r2SCAN": {"vacuum_step_hafnia_less_silica_eV": 0.246, "slab_gap_eV": 3.95, "highest_filled_state_shares": {"O": 0.96, "Si": 0.0, "Hf": 0.04, "Li": 0.0}, "lowest_empty_state_shares": {"O": 0.65, "Si": 0.28, "Hf": 0.02, "Li": 0.06}, "threshold_shift_V": -2.036, "largest_force_left_eV_per_angstrom": 0.091, "dopants": {"Li": {"effective_coordination_number": 2.78, "oxygen_bond_angstrom": 1.954, "share_of_its_oxygens_on_Si": 0.6, "share_of_its_oxygens_on_Hf": 0.65}}, "Si_O_Si_bridges": 43, "oxygens_on_one_Si": 10, "O_O_bonds": 0}, "structure_from_the_learned_potentials": {"cell_angstrom": [10.5, 10.5, 28.0], "elements": "O O Si O Si O Si O O O O Si O Si O O Si O O O O O O Si O O O O Si O O O Si Si Si O O Si O O Si O Si O O Si Si O O Si O Si Si O Si Si O O O O O O O O O O O Si O O Si Si Hf O O Hf O Hf Hf O O O O O O Hf O Hf O O O O O Hf Hf O Hf Hf O O Hf Hf O O Hf Hf Hf O O Hf O Hf O O O O O O Hf Hf O O O Hf O Hf O O O O O O O O O O O O Hf O O O Hf Hf O O Li Li Li Li Li Li Li O O Li", "tags": "111000110001001010101111110011110111101001001100010100001011100110110101222222112212222211212222122111211211212111222212121211211121111121121121111111111111", "positions_angstrom": [[7.325, 2.711, 10.634], [3.265, 5.671, 10.075], [0.61, 6.317, 11.195], [10.055, 2.446, 9.252], [4.059, 4.326, 6.302], [10.076, 6.903, 8.094], [3.414, 6.75, 12.363], [8.223, 9.094, 12.755], [9.13, 8.247, 6.216], [6.52, 6.773, 8.057], [8.006, 0.011, 6.148], [4.45, 9.076, 10.722], [5.602, 4.932, 6.236], [1.937, 6.441, 5.994], [1.138, 7.367, 10.05], [5.473, 0.71, 6.885], [6.318, 5.614, 12.007], [7.048, 4.171, 8.289], [7.19, 6.857, 12.533], [9.766, 10.467, 8.0], [9.208, 0.461, 10.552], [5.399, 7.994, 9.986], [3.509, 9.634, 9.546], [2.732, 0.578, 9.575], [4.875, 3.505, 9.707], [9.801, 7.035, 11.87], [3.003, 5.303, 5.456], [2.064, 6.485, 7.62], [7.369, 10.123, 13.771], [5.968, 2.582, 14.823], [2.068, 3.34, 9.648], [3.616, 6.851, 13.974], [3.913, 1.186, 6.729], [8.349, 7.776, 11.832], [6.511, 3.77, 9.794], [5.226, 10.33, 11.449], [1.83, 6.227, 12.323], [9.46, 9.825, 6.51], [6.741, 5.246, 10.521], [7.665, 1.368, 8.342], [1.809, 9.397, 6.252], [7.972, 7.968, 10.228], [6.841, 5.403, 7.234], [6.835, 9.361, 8.261], [8.299, 10.443, 15.095], [0.558, 3.281, 10.255], [6.793, 7.977, 9.116], [0.389, 10.054, 5.726], [3.007, 0.001, 6.019], [4.347, 1.129, 12.054], [3.948, 2.685, 6.01], [3.435, 4.247, 9.406], [1.074, 7.456, 8.455], [0.328, 6.162, 5.689], [9.141, 1.09, 9.016], [9.542, 6.713, 6.567], [3.629, 0.814, 13.457], [3.537, 4.511, 7.783], [3.291, 1.358, 10.875], [5.065, 2.541, 12.262], [0.177, 4.832, 10.663], [3.166, 1.264, 8.174], [1.465, 8.93, 7.815], [0.43, 2.314, 11.574], [3.519, 8.289, 11.793], [2.218, 7.992, 5.49], [0.498, 10.382, 12.623], [5.372, 3.416, 13.569], [8.254, 5.712, 6.454], [1.194, 0.326, 9.99], [6.946, 0.243, 7.391], [0.222, 0.682, 11.295], [9.819, 8.575, 22.106], [2.815, 2.078, 20.537], [8.064, 4.482, 22.533], [8.067, 0.667, 21.018], [9.813, 2.08, 20.535], [4.566, 0.667, 21.021], [5.032, 3.682, 16.406], [6.674, 2.899, 17.254], [2.815, 7.325, 20.521], [1.067, 9.719, 22.538], [1.437, 7.034, 15.945], [8.07, 9.724, 22.539], [9.817, 4.798, 20.718], [6.317, 8.576, 22.11], [6.315, 10.052, 20.729], [1.068, 5.913, 21.001], [4.171, 3.196, 18.274], [9.821, 5.268, 16.877], [4.563, 9.723, 22.544], [5.947, 8.304, 17.629], [9.822, 7.326, 20.518], [2.817, 3.331, 22.119], [6.316, 3.334, 22.114], [8.064, 2.038, 22.49], [2.929, 1.468, 18.044], [9.815, 3.332, 22.117], [9.818, 10.052, 20.722], [8.063, 0.09, 18.746], [1.722, 8.973, 16.384], [2.391, 5.619, 15.008], [4.568, 2.036, 22.494], [3.251, 10.037, 17.153], [6.181, 6.467, 18.154], [1.067, 0.666, 21.017], [10.368, 3.529, 16.258], [1.152, 5.876, 18.89], [1.066, 7.277, 22.477], [9.956, 6.682, 18.247], [1.067, 4.476, 22.534], [4.316, 0.067, 15.304], [4.759, 5.931, 12.044], [4.467, 5.82, 18.919], [6.317, 4.799, 20.713], [8.069, 7.283, 22.472], [6.312, 2.078, 20.534], [2.818, 4.796, 20.72], [2.736, 4.657, 18.466], [8.067, 5.916, 20.999], [3.585, 1.865, 16.086], [4.568, 4.48, 22.535], [8.073, 6.201, 18.823], [2.816, 8.574, 22.109], [1.158, 0.617, 18.808], [6.182, 10.125, 18.262], [1.062, 2.033, 22.491], [3.337, 5.094, 16.623], [7.315, 1.043, 13.032], [1.564, 3.152, 17.71], [6.319, 7.329, 20.52], [2.833, 9.279, 14.79], [0.465, 10.449, 16.085], [5.978, 5.464, 16.499], [6.012, 0.399, 16.49], [1.268, 3.964, 14.88], [4.57, 7.282, 22.472], [9.372, 1.885, 17.127], [7.697, 1.84, 15.848], [2.816, 10.05, 20.725], [5.888, 9.509, 14.21], [4.639, 0.7, 18.95], [4.567, 5.915, 21.0], [9.977, 0.132, 17.912], [6.566, 4.408, 13.076], [4.086, 4.07, 14.31], [4.001, 6.717, 8.816], [7.978, 2.801, 12.571], [7.325, 0.945, 11.194], [5.364, 7.665, 14.387], [2.65, 2.616, 14.52], [10.1, 0.001, 14.341], [5.969, 2.893, 18.965], [10.39, 8.561, 17.743], [8.917, 3.078, 14.924], [2.217, 9.826, 13.13]]}, "structure_after_r2SCAN": {"cell_angstrom": [10.5, 10.5, 28.0], "elements": "O O Si O Si O Si O O O O Si O Si O O Si O O O O O O Si O O O O Si O O O Si Si Si O O Si O O Si O Si O O Si Si O O Si O Si Si O Si Si O O O O O O O O O O O Si O O Si Si Hf O O Hf O Hf Hf O O O O O O Hf O Hf O O O O O Hf Hf O Hf Hf O O Hf Hf O O Hf Hf Hf O O Hf O Hf O O O O O O Hf Hf O O O Hf O Hf O O O O O O O O O O O O Hf O O O Hf Hf O O Li Li Li Li Li Li Li O O Li", "tags": "111000110001001010101111110011110111101001001100010100001011100110110101222222112212222211212222122111211211212111222212121211211121111121121121111111111111", "positions_angstrom": [[7.339, 2.642, 10.612], [3.284, 5.615, 10.073], [0.653, 6.272, 11.178], [10.055, 2.446, 9.252], [4.059, 4.326, 6.302], [10.076, 6.903, 8.094], [3.43, 6.668, 12.436], [8.25, 8.979, 12.714], [9.13, 8.247, 6.216], [6.52, 6.773, 8.057], [8.006, 0.011, 6.148], [4.43, 9.003, 10.737], [5.602, 4.932, 6.236], [1.937, 6.441, 5.994], [1.164, 7.347, 10.045], [5.473, 0.71, 6.885], [6.328, 5.499, 12.042], [7.048, 4.171, 8.289], [7.239, 6.731, 12.533], [9.766, 10.467, 8.0], [9.217, 0.442, 10.537], [5.39, 7.957, 9.966], [3.489, 9.592, 9.567], [2.749, 0.558, 9.584], [4.886, 3.441, 9.682], [9.827, 6.957, 11.842], [3.003, 5.303, 5.456], [2.064, 6.485, 7.62], [7.346, 9.954, 13.727], [6.062, 2.411, 14.868], [2.089, 3.285, 9.64], [3.642, 6.65, 14.042], [3.913, 1.186, 6.729], [8.366, 7.664, 11.808], [6.523, 3.71, 9.789], [5.234, 10.246, 11.435], [1.854, 6.162, 12.307], [9.46, 9.825, 6.51], [6.74, 5.161, 10.548], [7.665, 1.368, 8.342], [1.809, 9.397, 6.252], [7.973, 7.905, 10.214], [6.841, 5.403, 7.234], [6.835, 9.361, 8.261], [8.262, 10.2, 15.065], [0.581, 3.248, 10.25], [6.793, 7.977, 9.116], [0.389, 10.054, 5.726], [3.007, 0.001, 6.019], [4.368, 1.028, 12.074], [3.948, 2.685, 6.01], [3.451, 4.2, 9.402], [1.074, 7.456, 8.455], [0.328, 6.162, 5.689], [9.141, 1.09, 9.016], [9.542, 6.713, 6.567], [3.64, 0.655, 13.458], [3.537, 4.511, 7.783], [3.324, 1.314, 10.89], [5.113, 2.419, 12.308], [0.216, 4.802, 10.625], [3.166, 1.264, 8.174], [1.465, 8.93, 7.815], [0.442, 2.286, 11.567], [3.541, 8.201, 11.833], [2.218, 7.992, 5.49], [0.485, 10.336, 12.598], [5.435, 3.258, 13.639], [8.254, 5.712, 6.454], [1.205, 0.326, 9.977], [6.946, 0.243, 7.391], [0.225, 0.658, 11.283], [9.825, 7.967, 22.141], [2.822, 1.47, 20.572], [8.071, 3.874, 22.568], [8.074, 0.059, 21.052], [9.82, 1.472, 20.569], [4.573, 0.059, 21.056], [5.054, 3.305, 16.517], [6.671, 2.501, 17.374], [2.822, 6.717, 20.556], [1.074, 9.111, 22.573], [1.527, 6.688, 15.958], [8.077, 9.116, 22.574], [9.824, 4.19, 20.753], [6.324, 7.968, 22.145], [6.322, 9.444, 20.763], [1.075, 5.305, 21.036], [4.167, 2.733, 18.374], [9.887, 4.894, 16.898], [4.57, 9.115, 22.578], [5.993, 7.902, 17.682], [9.829, 6.718, 20.553], [2.824, 2.723, 22.154], [6.323, 2.726, 22.149], [8.071, 1.43, 22.525], [2.941, 1.031, 18.103], [9.822, 2.724, 22.151], [9.825, 9.444, 20.757], [8.069, -0.348, 18.767], [1.707, 8.629, 16.353], [2.489, 5.271, 15.046], [4.575, 1.428, 22.529], [3.266, 9.664, 17.094], [6.205, 6.069, 18.245], [1.074, 0.058, 21.051], [10.429, 3.162, 16.29], [1.129, 5.369, 18.935], [1.073, 6.669, 22.511], [9.962, 6.265, 18.322], [1.074, 3.868, 22.569], [4.282, -0.229, 15.287], [4.784, 5.877, 12.058], [4.514, 5.302, 18.962], [6.324, 4.191, 20.748], [8.076, 6.675, 22.507], [6.319, 1.47, 20.569], [2.825, 4.188, 20.755], [2.743, 4.218, 18.51], [8.074, 5.308, 21.034], [3.625, 1.539, 16.104], [4.575, 3.872, 22.57], [8.09, 5.688, 18.857], [2.823, 7.966, 22.144], [1.192, 0.114, 18.831], [6.189, 9.744, 18.237], [1.069, 1.425, 22.526], [3.343, 4.694, 16.693], [7.291, 0.877, 13.006], [1.58, 2.706, 17.734], [6.325, 6.721, 20.555], [2.722, 9.075, 14.725], [0.388, 10.065, 16.101], [5.998, 5.076, 16.587], [5.999, 0.054, 16.484], [1.323, 3.65, 14.909], [4.577, 6.674, 22.507], [9.392, 1.519, 17.17], [7.729, 1.539, 15.932], [2.823, 9.442, 20.76], [5.873, 9.296, 14.129], [4.6, 0.156, 18.989], [4.574, 5.307, 21.034], [9.978, -0.272, 17.948], [6.571, 4.311, 13.13], [4.112, 3.841, 14.359], [4.036, 6.675, 8.838], [8.066, 2.624, 12.733], [7.3, 0.886, 11.178], [5.472, 7.425, 14.34], [2.708, 2.318, 14.529], [10.08, -0.248, 14.338], [6.012, 2.572, 19.126], [10.365, 8.146, 17.776], [8.96, 2.738, 14.954], [2.177, 9.734, 13.104]]}, "run_times": ["melt and quench of 2 cells with the learned potential PET-MAD, 64 runs (156 atoms): 1,979 to 5,468 s each on 4 vCPUs (AMD EPYC, Intel Xeon).", "r²SCAN relaxation, 126 runs (156 atoms): 79 to 797 s each on 16 vCPUs (AMD EPYC, Intel Xeon).", "HSE06 single point, 4 runs (156 atoms): 360 to 636 s each on 16 vCPUs (AMD EPYC, Intel Xeon)."]}